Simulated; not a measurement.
{"formula": "AlSnAsO6", "space_group": "P-31c", "property": "band gap under pressure", "method": {"name": "r²SCAN, from cells of slightly less and more volume with the shape and atoms relaxed, at 0 K", "program": "dft", "known_error": "In our tests of r²SCAN on nine mostly stiff crystals without moments, the gap's dE/d ln V was on average 1.0 eV from the measured one and its dE/dP 7 meV per GPa, though a soft crystal's error per GPa can be many times that."}, "notes": ["The slopes leave out spin–orbit coupling, which can change them.", "The remaining notes are on the crystal's structure and ground state.", "The gap in r²SCAN is typically 20 to 30% too narrow, by our tests."], "values": {"gap_slope_with_pressure_meV_per_GPa": 56.4, "gap_slope_with_log_volume_eV": -12.8, "least_direct_gap_slope_with_log_volume_eV": -12.4, "hydrostatic_bulk_modulus_GPa": 226}, "structure": {"cell": {"a": 4.817, "c": 8.808}, "sites": [["Al", "2c", "1/3", "2/3", 0.25], ["Sn", "2b", 0, 0, 0], ["As", "2d", "2/3", "1/3", 0.25], ["O", "12i", 0.0083, 0.3596, 0.6356]], "relaxed_in": "r²SCAN", "starting_structure": "a calculated one from the Alexandria database"}, "ground_state": {"method": "r²SCAN", "program": "dft", "energy_above_hull_meV_per_atom": 11, "band_gap_eV": 2.6, "band_gap_with_spin_orbit_eV": 2.6, "magnetic_order": "none"}, "notes_on_the_results": {"notes": ["With 2% less and more volume (steps of 0.02 in ln V), and the shape and atoms relaxed, the pressure changes by +4.74 and −4.32 GPa, which is a bulk modulus of 226 GPa. Each 1% of volume changes a by 0.29% and c by 0.42%.", "The r²SCAN gap changes by +258 meV when squeezed and by −253 meV when stretched, so dE/d ln V is −12.78 eV and dE/dP is 56.4 meV per GPa.", "The least direct gap changes by +250 meV when squeezed and by −245 meV when stretched, so its dE/d ln V is −12.38 eV and its dE/dP is 54.7 meV per GPa."]}, "run_times": {"this_property": ["r²SCAN relaxation in a fixed cell, 5 runs (18 atoms, 320 k-points): from 9 s (1 step) to 13 s (4 steps) on 16 vCPUs (AMD EPYC), summing to 55 s.", "r²SCAN single point with band energies, 3 runs (18 atoms, 75 k-points, bands at 24 k-points): 9 to 10 s each on 4 vCPUs (AMD EPYC), summing to 28 s.", "Together these used 17 vCPU-minutes."]}}